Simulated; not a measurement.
{"series": "on α-cristobalite SiO₂(101) with 4.9 single silanols per nm²: first SiH(NMe₂)₃ binds at O–H and loses NMe₂ as HNMe₂; and in this step the radical O replaces the grafted group's L, which leaves as a radical", "what_changes": "which ligand L reacts", "about": "These values are gathered from the members' own records, and the series may have further members that aren't given here. A pair of members is compared in the methods that have both. The methods disagree on it if two put it in opposite orders, each by more than any stated margin, and it's otherwise too close to tell if one is within that margin. Signs are counted likewise. A percentage is null where the mean size is within the margin. Agreement between methods doesn't show that they're right.", "quantities": [{"quantity": "the reaction energy, in eV", "methods_and_checks": ["Plane-wave PAW DFT on slabs in VASP 6.6.1, with no zero-point terms. A learned potential proposed the structures, r²SCAN+rVV10 converged them, and any other method is a single point on those. This sort of step hasn't been checked against measurements. Where 17 of our saddles' energies from the gas were set against experiments, mostly for small molecules on silicon and metals, r²SCAN+rVV10 was off by 0.38 eV on average (70% of their mean size), and too low in 16. On the same structures the error was 0.30 eV (55%) in rev-vdW-DF2, 0.28 eV (51%) in RPBE. These checks, and any counts of repeated searches, are from calculations in our DFT code, another code. On our DFT code's structures for 81 cases, VASP's barriers and energies differed from that code's by a mean 0.016 eV in r²SCAN+rVV10 (1.4% of their mean size), by 0.009 eV or less in HSE06-D3(BJ) and RPBE (under 1%), and by 0.031 eV in rev-vdW-DF2 (3%). In the 38 quickest of 64 cases that were repeated whole, r²SCAN+rVV10's values differed by a median 0.013 eV (1%). But three of those searches ended with another path or site, and had values up to fourfold, or 1.5 eV, apart. RPBE has no dispersion term, so can put a state that dispersion binds, as it does a large adsorbed molecule, far too high. The methods' agreement is therefore also counted without it."], "members": [{"member": "H", "r²SCAN+rVV10": -2.64, "HSE06-D3(BJ)": -2.3, "rev-vdW-DF2": -2.7, "RPBE": -2.48}, {"member": "NMe₂", "r²SCAN+rVV10": -2.15, "HSE06-D3(BJ)": -1.77, "rev-vdW-DF2": -2.12, "RPBE": -2.26}], "agreement": {"margin": 0.03, "all methods but RPBE": {"on_each_member's_sign": {"agree": 2, "disagree": 0}, "on_each_pair's_order": {"agree": 1, "disagree": 0}}, "all methods": {"on_each_member's_sign": {"agree": 2, "disagree": 0}, "on_each_pair's_order": {"agree": 1, "disagree": 0}}, "HSE06-D3(BJ) against r²SCAN+rVV10": {"on_each_member's_sign": {"agree": 2, "disagree": 0}, "on_each_pair's_order": {"agree": 1, "disagree": 0}, "mean_difference": 0.36, "mean_absolute_difference_as_percent_of_the_mean_size": 15.0, "mean_absolute_difference_in_changes_between_members_as_percent_of_their_mean_size": 8.2}, "rev-vdW-DF2 against r²SCAN+rVV10": {"on_each_member's_sign": {"agree": 2, "disagree": 0}, "on_each_pair's_order": {"agree": 1, "disagree": 0}, "mean_difference": -0.015, "mean_absolute_difference_as_percent_of_the_mean_size": 1.9, "mean_absolute_difference_in_changes_between_members_as_percent_of_their_mean_size": 18.4}, "RPBE against r²SCAN+rVV10": {"on_each_member's_sign": {"agree": 2, "disagree": 0}, "on_each_pair's_order": {"agree": 1, "disagree": 0}, "mean_difference": 0.025, "mean_absolute_difference_as_percent_of_the_mean_size": 5.6, "mean_absolute_difference_in_changes_between_members_as_percent_of_their_mean_size": 55.1}}}]}